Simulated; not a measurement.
{"formula": "V8Cr", "space_group": "I4/mmm", "property": "a calculation that gave no result", "of": {"calculation": "magnetocrystalline anisotropy", "settings": {"functional": "r2SCAN", "self-consistent": false}}, "method": {"name": "magnetocrystalline anisotropy, for the crystal as relaxed in r²SCAN", "program": "dft"}, "notes": ["The remaining notes are on the crystal's structure and ground state.", "r²SCAN puts the magnetic metals Cr, Fe and Co too low in energy beside many of their compounds, so one that has been made can seem unstable, most of all where that element is among its competing phases."], "caution": "The crystal's structure or ground state is in some doubt; see the notes after the results.", "structure": {"cell": {"a": 8.938, "c": 2.962}, "sites": [["V", "8h", 0.338, 0.338, 0], ["V", "8i", 0.3332, 0, 0], ["Cr", "2a", 0, 0, 0]], "relaxed_in": "r²SCAN", "starting_structure": "a calculated one from the Alexandria database"}, "ground_state": {"method": "r²SCAN", "program": "dft", "energy_above_hull_meV_per_atom": 10, "magnetic_order": "antiferromagnetic"}, "notes_on_the_results": {"notes": ["The anisotropy is not settled, since the spins' response to spin–orbit coupling comes out unstable. An unstable response may be the method's fault, or the calculated collinear order may be no minimum.", "The remaining notes are on the crystal's structure and ground state.", "DFT often gives a metal weak moments that the real one lacks, so this one's may not be real.", "In its magnetic order, a distortion strains the crystal by up to 2.1% and shifts atoms by up to 0.02 Å, which is averaged out in the structure that is given."]}, "run_times": {"this_calculation": ["r²SCAN single point with force-theorem magnetic anisotropy, stopped by an error, 3 runs (18 atoms, 175 k-points, spin-polarised): 1.9 to 10 min each on 16 vCPUs (AMD EPYC), summing to 15 min."]}}